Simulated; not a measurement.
{"series": "Wet etching by H₂O₂, keeping its O–O bond, with 3 further water molecules: M(OH)₂–OM(OH)₂", "what_changes": "the element M", "about": "These values are gathered from the members' own records, and the series may have further members that aren't given here. A pair of members is compared in the methods that have both. The methods disagree on it if two put it in opposite orders, each by more than any stated margin, and it's otherwise too close to tell if one is within that margin. Signs are counted likewise. A percentage is null where the mean size is within the margin. Agreement between methods doesn't show that they're right.", "quantities": [{"quantity": "the free-energy barrier at 25 °C, in kJ/mol, as the largest rise from the separate reactants, their complex or an intermediate", "methods_and_checks": ["Each cluster is a free molecule, whose name gives the bond that breaks after a dash, or as atoms 1 and 2 of its SMILES, and one step's rate isn't a film's etch rate. The functionals' values are def2-TZVPD single points by PySCF 2.15.1, in SMD water unless another continuum is named, on B3LYP-D4's structures, which a learned potential proposed, and with B3LYP-D4's vibrations. Any CCSD(T) is Psi4 1.11's DLPNO, with MP2's correction to the basis limit and ωB97M-V's solvation. The separate reactants are the cluster alone, and the etchant with its waters, each at 1 mol/L but for water, which is pure. Every method's barrier is along the path whose top is the lowest found by ωB97M-V, though it may start from a minimum beside that path, and every method's highest free energy is on that same path, which needn't be the lowest by the other methods. These calculations missed their check against measurements. ωB97M-V's barriers are 13 kJ/mol (17%) off on average for molecules in water, and order 49 of 53 clearly different pairs rightly, but its differences are about as far off as the measured ones are large. Against films' etch rates it's 27 kJ/mol (30%) off for Si, Ge and their compounds, and 44 (54%) too low for metals' oxides. It orders only 24 of 35 clear pairs of films rightly, and wrongly makes nitride faster than silica in dilute HF, and Ge slower than Si in H₂O₂."], "members": [{"member": "As(OH)₂–OAs(OH)₂", "note": "Direct. Its record lists a doubt.", "ωB97M-V": 88.5, "PBE0-D3(BJ)": 79.5, "r²SCAN-D4": 62.7, "LC-ωPBE-D3(BJ)": 89.3, "ωB97M-V in C-PCM": 85.7}, {"member": "Sb(OH)₂–OSb(OH)₂", "note": "Associative.", "ωB97M-V": 75.6, "PBE0-D3(BJ)": 60.6, "r²SCAN-D4": 49.5, "LC-ωPBE-D3(BJ)": 74.2, "ωB97M-V in C-PCM": 73.3}], "agreement": {"margin": 4.0, "all methods": {"on_each_member's_sign": {"agree": 2, "disagree": 0}, "on_each_pair's_order": {"agree": 1, "disagree": 0}}, "PBE0-D3(BJ) against ωB97M-V": {"on_each_member's_sign": {"agree": 2, "disagree": 0}, "on_each_pair's_order": {"agree": 1, "disagree": 0}, "mean_difference": -12.0, "mean_absolute_difference_as_percent_of_the_mean_size": 14.6, "mean_absolute_difference_in_changes_between_members_as_percent_of_their_mean_size": 46.5}, "r²SCAN-D4 against ωB97M-V": {"on_each_member's_sign": {"agree": 2, "disagree": 0}, "on_each_pair's_order": {"agree": 1, "disagree": 0}, "mean_difference": -25.9, "mean_absolute_difference_as_percent_of_the_mean_size": 31.6, "mean_absolute_difference_in_changes_between_members_as_percent_of_their_mean_size": 2.3}, "LC-ωPBE-D3(BJ) against ωB97M-V": {"on_each_member's_sign": {"agree": 2, "disagree": 0}, "on_each_pair's_order": {"agree": 1, "disagree": 0}, "mean_difference": -0.3, "mean_absolute_difference_as_percent_of_the_mean_size": 1.3, "mean_absolute_difference_in_changes_between_members_as_percent_of_their_mean_size": 17.1}, "ωB97M-V in C-PCM against ωB97M-V": {"on_each_member's_sign": {"agree": 2, "disagree": 0}, "on_each_pair's_order": {"agree": 1, "disagree": 0}, "mean_difference": -2.55, "mean_absolute_difference_as_percent_of_the_mean_size": 3.1, "mean_absolute_difference_in_changes_between_members_as_percent_of_their_mean_size": 3.9}}}, {"quantity": "the path's highest free energy above the separate reactants at 25 °C, in kJ/mol", "methods_and_checks": ["Each cluster is a free molecule, whose name gives the bond that breaks after a dash, or as atoms 1 and 2 of its SMILES, and one step's rate isn't a film's etch rate. The functionals' values are def2-TZVPD single points by PySCF 2.15.1, in SMD water unless another continuum is named, on B3LYP-D4's structures, which a learned potential proposed, and with B3LYP-D4's vibrations. Any CCSD(T) is Psi4 1.11's DLPNO, with MP2's correction to the basis limit and ωB97M-V's solvation. The separate reactants are the cluster alone, and the etchant with its waters, each at 1 mol/L but for water, which is pure. Every method's barrier is along the path whose top is the lowest found by ωB97M-V, though it may start from a minimum beside that path, and every method's highest free energy is on that same path, which needn't be the lowest by the other methods. These calculations missed their check against measurements. ωB97M-V's barriers are 13 kJ/mol (17%) off on average for molecules in water, and order 49 of 53 clearly different pairs rightly, but its differences are about as far off as the measured ones are large. Against films' etch rates it's 27 kJ/mol (30%) off for Si, Ge and their compounds, and 44 (54%) too low for metals' oxides. It orders only 24 of 35 clear pairs of films rightly, and wrongly makes nitride faster than silica in dilute HF, and Ge slower than Si in H₂O₂."], "members": [{"member": "As(OH)₂–OAs(OH)₂", "ωB97M-V": 88.5, "PBE0-D3(BJ)": 79.5, "r²SCAN-D4": 62.7, "LC-ωPBE-D3(BJ)": 89.3, "ωB97M-V in C-PCM": 85.7}, {"member": "Sb(OH)₂–OSb(OH)₂", "ωB97M-V": 75.6, "PBE0-D3(BJ)": 60.6, "r²SCAN-D4": 49.5, "LC-ωPBE-D3(BJ)": 74.2, "ωB97M-V in C-PCM": 73.3}], "agreement": {"margin": 4.0, "all methods": {"on_each_member's_sign": {"agree": 2, "disagree": 0}, "on_each_pair's_order": {"agree": 1, "disagree": 0}}, "PBE0-D3(BJ) against ωB97M-V": {"on_each_member's_sign": {"agree": 2, "disagree": 0}, "on_each_pair's_order": {"agree": 1, "disagree": 0}, "mean_difference": -12.0, "mean_absolute_difference_as_percent_of_the_mean_size": 14.6, "mean_absolute_difference_in_changes_between_members_as_percent_of_their_mean_size": 46.5}, "r²SCAN-D4 against ωB97M-V": {"on_each_member's_sign": {"agree": 2, "disagree": 0}, "on_each_pair's_order": {"agree": 1, "disagree": 0}, "mean_difference": -25.9, "mean_absolute_difference_as_percent_of_the_mean_size": 31.6, "mean_absolute_difference_in_changes_between_members_as_percent_of_their_mean_size": 2.3}, "LC-ωPBE-D3(BJ) against ωB97M-V": {"on_each_member's_sign": {"agree": 2, "disagree": 0}, "on_each_pair's_order": {"agree": 1, "disagree": 0}, "mean_difference": -0.3, "mean_absolute_difference_as_percent_of_the_mean_size": 1.3, "mean_absolute_difference_in_changes_between_members_as_percent_of_their_mean_size": 17.1}, "ωB97M-V in C-PCM against ωB97M-V": {"on_each_member's_sign": {"agree": 2, "disagree": 0}, "on_each_pair's_order": {"agree": 1, "disagree": 0}, "mean_difference": -2.55, "mean_absolute_difference_as_percent_of_the_mean_size": 3.1, "mean_absolute_difference_in_changes_between_members_as_percent_of_their_mean_size": 3.9}}}, {"quantity": "the free energy of the whole reaction with the neutral reagent, between separate molecules with no explicit water at 25 °C, in kJ/mol", "methods_and_checks": ["Each cluster is a free molecule, whose name gives the bond that breaks after a dash, or as atoms 1 and 2 of its SMILES, and one step's rate isn't a film's etch rate. The functionals' values are def2-TZVPD single points by PySCF 2.15.1, in SMD water unless another continuum is named, on B3LYP-D4's structures, which a learned potential proposed, and with B3LYP-D4's vibrations. Any CCSD(T) is Psi4 1.11's DLPNO, with MP2's correction to the basis limit and ωB97M-V's solvation. The separate reactants are the cluster alone, and the etchant with its waters, each at 1 mol/L but for water, which is pure.", "Against eight measured equilibria, ωB97M-V's net reactions are 28 kJ/mol (109%) too favourable for the four in which HF replaces a borate's OH, and 6 (47%) off on average for the rest."], "members": [{"member": "As(OH)₂–OAs(OH)₂", "ωB97M-V": -2.8, "PBE0-D3(BJ)": -1.6, "r²SCAN-D4": -10.8, "LC-ωPBE-D3(BJ)": 0.7, "CCSD(T)": -2.2, "ωB97M-V in C-PCM": 2.3}, {"member": "Sb(OH)₂–OSb(OH)₂", "ωB97M-V": 5.0, "PBE0-D3(BJ)": 6.7, "r²SCAN-D4": -1.7, "LC-ωPBE-D3(BJ)": 10.0, "CCSD(T)": 4.2, "ωB97M-V in C-PCM": 13.8}], "agreement": {"margin": 4.0, "all methods": {"on_each_member's_sign": {"agree": 0, "disagree": 0, "too_close_to_tell": 2}, "on_each_pair's_order": {"agree": 1, "disagree": 0}}, "PBE0-D3(BJ) against ωB97M-V": {"on_each_member's_sign": {"agree": 1, "disagree": 0, "too_close_to_tell": 1}, "on_each_pair's_order": {"agree": 1, "disagree": 0}, "mean_difference": 1.45, "mean_absolute_difference_as_percent_of_the_mean_size": null, "mean_absolute_difference_in_changes_between_members_as_percent_of_their_mean_size": 6.4}, "r²SCAN-D4 against ωB97M-V": {"on_each_member's_sign": {"agree": 0, "disagree": 0, "too_close_to_tell": 2}, "on_each_pair's_order": {"agree": 1, "disagree": 0}, "mean_difference": -7.35, "mean_absolute_difference_as_percent_of_the_mean_size": null, "mean_absolute_difference_in_changes_between_members_as_percent_of_their_mean_size": 16.7}, "LC-ωPBE-D3(BJ) against ωB97M-V": {"on_each_member's_sign": {"agree": 1, "disagree": 0, "too_close_to_tell": 1}, "on_each_pair's_order": {"agree": 1, "disagree": 0}, "mean_difference": 4.25, "mean_absolute_difference_as_percent_of_the_mean_size": null, "mean_absolute_difference_in_changes_between_members_as_percent_of_their_mean_size": 19.2}, "CCSD(T) against ωB97M-V": {"on_each_member's_sign": {"agree": 1, "disagree": 0, "too_close_to_tell": 1}, "on_each_pair's_order": {"agree": 1, "disagree": 0}, "mean_difference": -0.1, "mean_absolute_difference_as_percent_of_the_mean_size": null, "mean_absolute_difference_in_changes_between_members_as_percent_of_their_mean_size": 17.9}, "ωB97M-V in C-PCM against ωB97M-V": {"on_each_member's_sign": {"agree": 1, "disagree": 0, "too_close_to_tell": 1}, "on_each_pair's_order": {"agree": 1, "disagree": 0}, "mean_difference": 6.95, "mean_absolute_difference_as_percent_of_the_mean_size": null, "mean_absolute_difference_in_changes_between_members_as_percent_of_their_mean_size": 47.4}}}]}